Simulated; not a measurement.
{"formula": "Cu3GeSe2S2", "space_group": "Fmm2", "property": "plasma frequency and Fermi velocity", "method": {"name": "r²SCAN", "program": "The DFT code and BoltzTraP2 26.3.1", "known_error": "In our tests on 28 metals, its plasma frequencies missed the measured ones by 13% in the median and were mostly too high, most of all in the magnets Fe and FeSn, at 1.7 and 2.6 times the measured."}, "notes": ["BoltzTraP2 interpolated the bands from 251 irreducible k-points. The sums over the Fermi surface are at 300 K, without spin–orbit coupling. The plasma frequency is Drude's, unscreened. All electrons are taken to have one mean free path λ, which isn't calculated. Correlations that make electrons heavier are left out."], "structure": {"cell": {"a": 7.489, "b": 7.654, "c": 10.858}, "sites": [["Cu", "4a", 0, 0, 0], ["Cu", "8b", 0.25, 0.25, 0.2266], ["Ge", "4a", 0, 0, 0.4913], ["Se", "8c", 0, 0.2459, 0.8628], ["S", "8d", 0.2458, 0, 0.6147]], "relaxed_in": "r²SCAN", "starting_structure": "a calculated one from the Open Quantum Materials Database"}, "values": {"plasma_frequency_eV": 2.84, "rms_fermi_velocity_1e5_m_per_s": 3.25, "resistivity_times_mean_free_path_1e-16_ohm_m2": 21.5, "lowest_plasma_frequency_eV": 2.64, "highest_plasma_frequency_eV": 3.15, "resistivity_times_mean_free_path_along_best_axis_1e-16_ohm_m2": 17.2, "resistivity_times_mean_free_path_along_worst_axis_1e-16_ohm_m2": 25.0}, "ground_state": {"method": "r²SCAN", "program": "dft", "energy_above_hull_meV_per_atom": 5, "magnetic_order": "none"}, "notes_on_the_results": {"notes": ["The plasma frequency is 3.15 eV along a, 2.70 along c and 2.64 along b, with a root mean square of 2.84. On their own k-mesh, these sums have 0.57 states per eV and atom at the Fermi level.", "The resistivity times λ is 17.2 × 10⁻¹⁶ Ω m² along a, 24.3 along c and 25.0 along b, with a harmonic mean of 21.5."]}, "run_times": {"this_property": ["r²SCAN single point with band energies (8 atoms, 288 k-points, bands at 106 k-points): 36 s on 4 vCPUs (AMD EPYC).", "r²SCAN single point with band energies, 2 runs (8 atoms, 288 k-points): 16 s (bands at 251 k-points) and 22 s (bands at 320 k-points) on 16 vCPUs (AMD EPYC).", "BoltzTraP2, band interpolation and Boltzmann transport, 2 runs (8 atoms, 3 bands): 3 s (106 irreducible k-points) and 4 s (251 irreducible k-points) on 4 vCPUs (AMD EPYC).", "Together these used 13 vCPU-minutes."]}}